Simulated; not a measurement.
{"formula": "YMgGa4", "space_group": "Immm", "property": "Bader charges", "method": {"name": "r²SCAN, with Bader's analysis of the density", "program": "our DFT code", "known_error": "In our tests on over 100 crystals, our DFT code's and VASP's mean charges of an element differed by 0.01 e in the median, and by about 0.3 e at most, in perchlorates, where our DFT code's match a calculation with all the electrons."}, "notes": ["A Bader charge is not an oxidation state: in a salt it's usually smaller, and in an alloy it also counts how the atoms share the space.", "Our own script averages the atoms' charges, and gives any maximum of the density on a bond between two like atoms of a non-metal or metalloid to those atoms.", "Electrons between the atoms, as in an electride, count as an atom's unless the density has a maximum there."], "caution": "The crystal's structure or ground state is in some doubt; see the notes after the results.", "values": {"mean_charges_e": {"Y": 1.52, "Mg": 1.53, "Ga": -0.76}, "mean_basin_volumes_Å3": {"Y": 16.6, "Mg": 6.8, "Ga": 22.8}}, "structure": {"cell": {"a": 4.296, "b": 6.704, "c": 7.954}, "sites": [["Y", "2a", 0, 0, 0], ["Mg", "2d", 0.5, 0, 0.5], ["Ga", "8l", 0, 0.2074, 0.336]], "relaxed_in": "r²SCAN", "starting_structure": "a calculated one from the Alexandria database"}, "ground_state": {"method": "r²SCAN", "program": "our DFT code", "energy_above_hull_meV_per_atom": 28, "magnetic_order": "none"}, "notes_on_the_results": {"notes": ["The remaining notes are on the crystal's structure and ground state.", "Another structure of this formula, one from OQMD in space group P-6m2, lies 5 meV per atom below the crystal."]}, "run_times": {"this_property": ["Our DFT code, r²SCAN single point with Bader charges (6 atoms, 768 k-points): 24 s on 4 vCPUs (Intel Xeon)."]}}